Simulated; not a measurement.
{"formula": "Sr3Ru2O7", "space_group": "Ccce", "property": "phonon spectrum", "method": {"name": "harmonic phonons by finite displacements in r²SCAN", "program": "The DFT code for the forces and phonopy 4.13 for the interpolation, with our own scripts for the force constants and sums", "known_error": "In our tests on crystals that r²SCAN makes magnetic metals, the highest optical frequency at Γ, without any longitudinal shift, was typically 4% from the measured one and at worst 19% (12 crystals), but it gave a stable ferromagnet (hcp Co) a large imaginary mode in two programs."}, "notes": ["Those differ slightly, which adds to the error of any difference between the runs, and can by itself fail a check.", "The force constants are from frozen waves at 6 distinct wavevectors, on a superlattice that is at least 11 Å across.", "The k-mesh stands for a supercell 44 Å across, and not the 48 or more that we aim at in a metal, to keep within our limits on one calculation's memory and time. The softest waves were calculated again with more k-points.", "The electrons are smeared by 0.15 eV, which weakens any anomaly that comes from the Fermi surface.", "The sums over the modes are given whether or not the crystal survives to each temperature, and leave out anharmonicity, thermal expansion, the electrons' part and the spins' part.", "The k-points can move a metal's low modes far: in our tests a denser mesh raised one by half in one metal, and made a large imaginary one real in another.", "The spectrum is that of this magnetic state, and weak moments that the real metal lacks could hide an instability.", "An instability that the Fermi surface causes between the calculated wavevectors could be missed, as could a weak one to a uniform strain.", "The Debye temperature is that of a Debye spectrum with the same mean frequency, and can lie far from the usual one, which rests on the sound waves.", "The dispersion's lines are in the reciprocal axes of the conventional cell, and run from Γ up to the wave that doubles the primitive cell. A point with * is interpolated, which is least sure for the lowest branches, and can make a real mode imaginary.", "Wavevectors q are in the reciprocal axes of the conventional cell. After ≡ comes the shortest equivalent one.", "The remaining notes are on the crystal's structure and ground state.", "Without a U, r²SCAN can turn an insulating oxide or halide with moments into a metal.", "r²SCAN can give a metal moments that are too large, or that the real one lacks, and can choose the wrong order."], "caution": "Some of these results are doubtful; see the notes after them.", "values": {"has_imaginary_modes": null, "highest_frequency_cm-1": 654, "optical_frequencies_at_gamma_cm-1": [41, 59, 78, 83, 90, 92, 99, 106, 112, 116, 118, 128, 134, 135, 140, 141, 150, 160, 160, 161, 175, 178, 178, 182, 209, 215, 219, 228, 228, 228, 235, 240, 264, 265, 270, 277, 279, 298, 298, 299, 306, 308, 310, 318, 320, 335, 337, 337, 348, 350, 371, 372, 396, 398, 413, 461, 489, 508, 557, 563, 577, 577, 582, 582, 590, 596, 625, 628, 633], "frequencies_at_zone_boundary_cm-1": {"q = (1, 0, 0) ≡ (0, 1, 0)": [18, 36, 45, 45, 74, 81, 84, 90, 94, 98, 105, 106, 111, 116, 119, 133, 134, 140, 141, 150, 152, 160, 161, 172, 176, 178, 185, 209, 215, 219, 228, 232, 240, 240, 240, 249, 250, 270, 281, 283, 298, 300, 300, 306, 309, 310, 320, 320, 336, 338, 344, 349, 350, 372, 372, 395, 398, 413, 487, 490, 508, 561, 564, 577, 578, 582, 582, 591, 593, 626, 629, 632], "q = (1/2, 1/2, 1/2)": [66, 66, 85, 85, 88, 88, 97, 97, 114, 114, 118, 118, 126, 126, 131, 131, 141, 141, 143, 143, 161, 161, 164, 164, 191, 191, 201, 201, 235, 235, 241, 241, 250, 250, 279, 279, 279, 279, 294, 294, 299, 299, 313, 313, 320, 320, 322, 322, 341, 341, 343, 343, 382, 382, 401, 401, 424, 424, 512, 512, 525, 525, 569, 569, 574, 574, 575, 575, 632, 632, 640, 640], "q = (0, 0, 1/2)": [78, 78, 84, 84, 92, 92, 99, 99, 107, 107, 108, 108, 115, 115, 127, 127, 152, 152, 164, 164, 172, 172, 182, 182, 189, 189, 193, 193, 210, 210, 220, 220, 259, 259, 262, 262, 269, 269, 277, 277, 298, 298, 321, 321, 325, 325, 328, 328, 332, 332, 344, 344, 376, 376, 383, 383, 399, 399, 477, 477, 552, 552, 564, 564, 622, 622, 628, 628, 629, 629, 649, 649], "q = (1/2, 1/2, 0)": [82, 82, 91, 91, 95, 95, 97, 97, 103, 103, 110, 110, 112, 112, 126, 126, 145, 145, 170, 170, 175, 175, 177, 177, 189, 189, 193, 193, 209, 209, 221, 221, 254, 254, 259, 259, 272, 272, 281, 281, 297, 297, 319, 319, 324, 324, 330, 330, 334, 334, 345, 345, 375, 375, 380, 380, 398, 398, 490, 490, 547, 547, 564, 564, 622, 622, 628, 628, 629, 629, 649, 649], "q = (1, 0, 1/2) ≡ (0, 1, 1/2)": [84, 84, 87, 87, 97, 97, 98, 98, 111, 111, 113, 113, 116, 116, 117, 117, 141, 141, 166, 166, 177, 177, 179, 179, 192, 192, 193, 193, 207, 207, 221, 221, 246, 246, 260, 260, 273, 273, 284, 284, 297, 297, 317, 317, 324, 324, 331, 331, 335, 335, 346, 346, 371, 371, 380, 380, 399, 399, 504, 504, 540, 540, 564, 564, 622, 622, 628, 628, 629, 629, 649, 649]}, "dispersion_cm-1": {"(ζ, 0, 0)": {"ζ = 0": [0, 0, 0, 41, 59, 78, 83, 90, 92, 99, 106, 112, 116, 118, 128, 134, 135, 140, 141, 150, 160, 160, 161, 175, 178, 178, 182, 209, 215, 219, 228, 228, 228, 235, 240, 264, 265, 270, 277, 279, 298, 298, 299, 306, 308, 310, 318, 320, 335, 337, 337, 348, 350, 371, 372, 396, 398, 413, 461, 489, 508, 557, 563, 577, 577, 582, 582, 590, 596, 625, 628, 633], "ζ = 1/2*": [79, 82, 88, 94, 96, 97, 97, 99, 102, 103, 107, 110, 112, 117, 123, 128, 137, 152, 169, 170, 174, 176, 178, 179, 189, 190, 192, 194, 207, 209, 220, 222, 250, 258, 259, 261, 268, 275, 280, 281, 296, 299, 318, 319, 324, 326, 328, 331, 333, 335, 344, 346, 373, 377, 380, 382, 399, 399, 477, 504, 539, 553, 564, 564, 622, 622, 627, 628, 629, 630, 649, 650], "ζ = 1": [18, 36, 45, 45, 74, 81, 84, 90, 94, 98, 105, 106, 111, 116, 119, 133, 134, 140, 141, 150, 152, 160, 161, 172, 176, 178, 185, 209, 215, 219, 228, 232, 240, 240, 240, 249, 250, 270, 281, 283, 298, 300, 300, 306, 309, 310, 320, 320, 336, 338, 344, 349, 350, 372, 372, 395, 398, 413, 487, 490, 508, 561, 564, 577, 578, 582, 582, 591, 593, 626, 629, 632]}, "(0, ζ, 0)": {"ζ = 0": [0, 0, 0, 41, 59, 78, 83, 90, 92, 99, 106, 112, 116, 118, 128, 134, 135, 140, 141, 150, 160, 160, 161, 175, 178, 178, 182, 209, 215, 219, 228, 228, 228, 235, 240, 264, 265, 270, 277, 279, 298, 298, 299, 306, 308, 310, 318, 320, 335, 337, 337, 348, 350, 371, 372, 396, 398, 413, 461, 489, 508, 557, 563, 577, 577, 582, 582, 590, 596, 625, 628, 633], "ζ = 1/2*": [19, 19, 47, 50, 50, 77, 80, 90, 92, 102, 102, 115, 116, 117, 121, 134, 134, 140, 140, 148, 156, 163, 164, 164, 174, 184, 196, 196, 214, 219, 232, 232, 233, 236, 237, 258, 258, 270, 280, 281, 298, 299, 299, 306, 309, 310, 319, 320, 337, 337, 341, 349, 349, 371, 372, 395, 399, 412, 474, 489, 508, 559, 564, 577, 577, 582, 582, 592, 594, 626, 628, 633], "ζ = 1": [18, 36, 45, 45, 74, 81, 84, 90, 94, 98, 105, 106, 111, 116, 119, 133, 134, 140, 141, 150, 152, 160, 161, 172, 176, 178, 185, 209, 215, 219, 228, 232, 240, 240, 240, 249, 250, 270, 281, 283, 298, 300, 300, 306, 309, 310, 320, 320, 336, 338, 344, 349, 350, 372, 372, 395, 398, 413, 487, 490, 508, 561, 564, 577, 578, 582, 582, 591, 593, 626, 629, 632]}, "(0, 0, ζ)": {"ζ = 0": [0, 0, 0, 41, 59, 78, 83, 90, 92, 99, 106, 112, 116, 118, 128, 134, 135, 140, 141, 150, 160, 160, 161, 175, 178, 178, 182, 209, 215, 219, 228, 228, 228, 235, 240, 264, 265, 270, 277, 279, 298, 298, 299, 306, 308, 310, 318, 320, 335, 337, 337, 348, 350, 371, 372, 396, 398, 413, 461, 489, 508, 557, 563, 577, 577, 582, 582, 590, 596, 625, 628, 633], "ζ = 1/4*": [39, 59, 72, 82, 83, 85, 89, 91, 102, 105, 106, 110, 110, 113, 119, 124, 148, 151, 152, 155, 158, 173, 174, 178, 179, 186, 191, 209, 211, 212, 219, 232, 243, 245, 248, 263, 267, 269, 276, 287, 290, 300, 301, 316, 317, 320, 326, 332, 338, 342, 342, 343, 348, 368, 376, 393, 396, 411, 465, 488, 522, 558, 570, 582, 592, 604, 604, 609, 614, 624, 630, 648], "ζ = 1/2": [78, 78, 84, 84, 92, 92, 99, 99, 107, 107, 108, 108, 115, 115, 127, 127, 152, 152, 164, 164, 172, 172, 182, 182, 189, 189, 193, 193, 210, 210, 220, 220, 259, 259, 262, 262, 269, 269, 277, 277, 298, 298, 321, 321, 325, 325, 328, 328, 332, 332, 344, 344, 376, 376, 383, 383, 399, 399, 477, 477, 552, 552, 564, 564, 622, 622, 628, 628, 629, 629, 649, 649]}}, "density_of_states": {"bin_width_cm-1": 40, "percent_of_modes": [0, 4, 15, 9, 9, 8, 9, 9, 10, 6, 2, 0, 3, 2, 6, 6, 2]}, "mean_frequency_cm-1": 291, "mean_frequency_by_element_cm-1": {"Sr": 130, "Ru": 249, "O": 373}, "debye_temperature_of_the_mean_frequency_K": 559, "widest_gap_cm-1": 36, "branch_groups": [{"branches": 58, "range_cm-1": [0, 425], "kinetic_energy_percent": {"O": 50, "Sr": 31, "Ru": 19}}, {"branches": 14, "range_cm-1": [461, 654], "kinetic_energy_percent": {"O": 95}}], "zero_point_energy_meV_per_atom": 54.2, "vibrational_free_energy_meV_per_atom": {"50 K": 54, "100 K": 52, "200 K": 40, "298 K": 20, "600 K": -81, "1000 K": -271}, "vibrational_entropy_J_per_K_mol_atoms": {"50 K": 1.7, "100 K": 6.4, "200 K": 16.0, "298 K": 23.6, "600 K": 39.3, "1000 K": 51.6}, "isochoric_heat_capacity_J_per_K_mol_atoms": {"50 K": 4.0, "100 K": 10.0, "200 K": 17.3, "298 K": 20.6, "600 K": 23.7, "1000 K": 24.5}, "isochoric_specific_heat_at_298_K_J_per_g_K": 0.429, "mean_on_site_force_constant_N_per_m": {"Sr": 102, "Ru": 449, "O": 156}, "rms_displacement_along_one_axis_at_298_K_Å": null, "rms_displacement_along_one_axis_at_0_K_Å": null, "rms_displacement_by_axis_at_298_K_Å": null}, "structure": {"origin_choice": 2, "cell": {"a": 5.531, "b": 20.583, "c": 5.532}, "sites": [["Sr", "4a", 0, 0.25, 0.25], ["Sr", "8f", 0, 0.0644, 0.25], ["Ru", "8f", 0, 0.6531, 0.25], ["O", "4b", 0, 0.25, 0.75], ["O", "8f", 0, 0.5555, 0.25], ["O", "16i", 0.2144, 0.154, 0.0358]], "relaxed_in": "r²SCAN", "starting_structure": "a calculated one from the Materials Project"}, "ground_state": {"method": "r²SCAN", "program": "dft", "energy_above_hull_meV_per_atom": 0, "magnetic_order": "ferromagnetic", "kind_of_order_is_decided_in_this_method": false}, "notes_on_the_results": {"notes": ["The zone's boundary is listed only where a wave doubles the cell. The softest mode there has 49% of its kinetic energy on Sr and 46% on O. O moves furthest.", "A mode at Γ or on the zone's boundary is too soft, beside the calculation's noise, to be sure of its frequency or that it's real, so the displacements are unsettled and may be far off, and the sums at 50 to 200 K are less sure than the rest.", "It's calculated as a metal, without LO–TO splitting, so if the real crystal has a gap, the top of each band of modes may be too low.", "The forces are those of its calculated ferromagnetic order at 0 K.", "The remaining notes are on the crystal's structure and ground state.", "The magnetic order is undecided, since the lowest states are too close to rank with confidence.", "The ground state leaves out spin–orbit coupling, which is strong on Ru, and can change or remove the moments, and with them the order and any gap."]}, "run_times": {"this_property": ["r²SCAN single point, 90 runs (spin-polarised): from 79 s (24 atoms, 256 k-points) to 5.7 min (48 atoms, 128 k-points) on 16 vCPUs, summing to 5.3 h.", "r²SCAN single point (24 atoms, 512 k-points, spin-polarised): 3.9 min on 16 vCPUs (AMD EPYC).", "r²SCAN single point, 11 runs (48 atoms, 256 k-points, spin-polarised): 51 to 86 min each on 16 vCPUs, summing to 12 h.", "phonopy, phonon spectrum and thermal properties from given force constants (24 atoms): 2 s on 4 vCPUs (AMD EPYC).", "phonopy, phonon density of states from given force constants (24 atoms): 1 s on 4 vCPUs (AMD EPYC).", "phonopy, phonon dispersion from given force constants (24 atoms): 1 s on 4 vCPUs (AMD EPYC).", "Together these used 272 vCPU-hours."]}}